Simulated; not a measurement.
{"formula": "CrPd2Cu", "space_group": "P4/mmm", "property": "relaxed structure and formation energy", "method": {"name": "r²SCAN", "program": "dft", "known_error": "On magnetic metals in our tests, it missed measured formation enthalpies by 0.08 eV per atom and volumes by 2% on average. Its competing phases and elements may have used any of our builds. Put on one zero, their energies agreed within 0.13 meV per atom in nine of ten, but about one magnetic run in fifty ended in another state."}, "notes": ["A learned potential took the relaxation's first steps, and DFT finished it. No distortion of lower symmetry was looked for, except any that an order of spins or orbitals brings, so the crystal may be unstable against one.", "The hull is built from a list of measured and predicted phases of these elements, in the same method. Most of those were relaxed by a learned potential and then loosely by DFT, which in a few left the potential's cell as it was.", "In our tests the cohesive energies of 22 transition metals missed by 0.4 eV per atom on average, and a compound carries its elements' errors in proportion.", "The states at the Fermi level are averaged over about 0.1 eV.", "The formation energy is relative to antiferromagnetic bcc Cr, fcc Pd (ferromagnetic in r²SCAN, unlike the real metal; the moments lower that metal by about 10 meV per Pd atom) and fcc Cu.", "r²SCAN puts the magnetic metals Cr, Fe and Co too low in energy beside many of their compounds, so one that has been made can seem unstable, most of all where that element is among its competing phases. In our tests, the formation energies of CoSb, Co₂P, Zr₂Co, HfCo₂, FeGe, FeSi and Cr₃Si lay about 0.1 to 0.2 eV per atom above measured ones, but those of Pt's alloys with Cr or Fe (CrPt₃, FePt, FePt₃ and Fe₃Pt) lay about as far below.", "r²SCAN can give a metal moments that are too large, or that the real one lacks, and can choose the wrong order."], "values": {"formation_energy_eV_per_atom": -0.141, "energy_above_hull_meV_per_atom": 0, "cohesive_energy_eV_per_atom": 4.04, "band_gap_eV": 0.0, "states_at_fermi_level_per_eV_per_atom": 0.6, "unenhanced_sommerfeld_coefficient_mJ_per_K2_per_mol_of_atoms": 1.41, "density_g_per_cm3": 9.74, "volume_Å3_per_atom": 13.99, "magnetic_order": "antiferromagnetic", "kind_of_order_is_decided_in_this_method": true, "net_moment_μB_per_formula_unit": 0.0, "dimensions_of_bonding": 3, "is_polar": false, "nearest_neighbours_Å": {"Cr–Pd": 2.67, "Pd–Cu": 2.67}, "neighbours": {"Cr": "8 Pd at 2.67 Å and 4 Cu at 2.80 Å [cuboctahedron]", "Pd": "4 Cr at 2.67 Å, 4 Cu at 2.67 Å and 4 Pd at 2.80 Å [cuboctahedron]", "Cu": "8 Pd at 2.67 Å and 4 Cr at 2.80 Å [cuboctahedron]"}, "shortest_distances_of_other_pairs_Å": {"Cr–Cr": 3.57, "Cu–Cu": 3.57}, "lowest_mixture_of_other_formulas": [{"formula": "Pd3Cu4", "space_group": "R-3", "share_of_atoms": 0.438, "formation_energy_eV_per_atom": -0.121, "structure_is_from": "Alexandria"}, {"formula": "CrPd", "space_group": "P4/mmm", "share_of_atoms": 0.375, "formation_energy_eV_per_atom": -0.149, "structure_is_by_analogy": true}, {"formula": "CrPd2", "space_group": "Immm", "share_of_atoms": 0.188, "formation_energy_eV_per_atom": -0.161, "structure_is_by_analogy": true}], "energy_above_that_mixture_meV_per_atom": -2}, "structure": {"cell": {"a": 3.959, "c": 3.571}, "sites": [["Cr", "1a", 0, 0, 0], ["Pd", "2e", 0, 0.5, 0.5], ["Cu", "1c", 0.5, 0.5, 0]], "relaxed_in": "r²SCAN", "before_relaxation": {"source": "a calculated one, made by putting other elements into a structure from the Materials Project or the Crystallography Open Database and relaxing it with the learned potential PET-OMat", "space_group": "P4/mmm", "cell": {"a": 3.974, "c": 3.579}, "sites": [["Cr", "1a", 0, 0, 0], ["Pd", "2e", 0, 0.5, 0.5], ["Cu", "1c", 0.5, 0.5, 0]]}}, "notes_on_the_results": {"notes": ["Another structure of this formula, one built by analogy with a form of MnPd₂Cu, in space group Fm-3m, lies 27 meV per atom above the crystal."]}, "run_times": {"relaxation_and_ground_state": ["r²SCAN single point, 11 runs (spin-polarised): from 6 s (4 atoms, 144 k-points) to 28 s (8 atoms, 10×10×10 k-mesh) on 4 vCPUs (AMD EPYC), summing to 2.1 min.", "r²SCAN relaxation (4 atoms, 686 k-points, spin-polarised, 5 steps): 14 s on 4 vCPUs (AMD EPYC).", "r²SCAN relaxation, 3 runs (spin-polarised): from 10 s (8 atoms, 7×7×7 k-mesh, 7 steps) to 23 s (4 atoms, 3,744 k-points, 6 steps) on 16 vCPUs (AMD EPYC), summing to 48 s.", "r²SCAN single point with band energies (8 atoms, 10×10×10 k-mesh, bands at 194 k-points, spin-polarised): 21 s on 16 vCPUs (AMD EPYC).", "Together these used 28 vCPU-minutes."]}}